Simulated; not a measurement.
{"material": "Ru(0001) on RhSi(110) (FeSi structure)", "family": "metal films on ceramics with which they would react", "design": {"metal": "Ru(0001)", "substrate": "RhSi(110)"}, "interface": "Ru(0001) on RhSi(110) (FeSi structure)", "metal_structure": "hcp", "model": "A clean film on a clean face, at 0 K. It is strained to a common cell with at least six of its atoms to a layer, and never to a smaller one or a multiple of that, even where the two lattices match, so it usually meets the face at many different sites. The work of adhesion is the work to part them, or twice the metal's surface energy if that is less. The contact angle follows from it by the Young–Dupré equation.", "method": "r²SCAN+rVV10 with PAW at 450 eV, in the DFT code. The learned potential PET-MAD searched for the face's reconstruction and the film's placing, and DFT relaxed the lowest that it found, with the ceramic's lower half held and the film's outer layers rigid. There is no dipole correction. Each material's crystal and surface energy, and an insulator's band edges, were calculated once beforehand, and aren't among this design's timed runs.", "check_against_measurements": {"summary": "This method failed its check. On 45 pairs that would react, changes in the work of adhesion were 1.3 J/m² from those of liquid drops, mostly read at second hand, where 0.45 was allowed and predicting none gives 0.94. Under half of the large changes had the right sign. The drops' works were divided by 0.78, for temperature. A real drop lies on the products of its reaction, while this film lies on the unreacted crystal. The angle was not scored, and the height and any barrier are unchecked.", "properties": {}}, "work_of_adhesion_J_per_m2": 4.01, "work_to_part_J_per_m2": 4.01, "work_to_part_before_sides_relax_J_per_m2": 4.38, "work_to_part_by_PET_MAD_J_per_m2": 3.27, "given_back_as_sides_relax_J_per_m2": {"film": 0.17, "ceramic": 0.2}, "contact_angle_degrees": 76, "metal_surface_energy_J_per_m2": 3.24, "ceramic_surface_energy_mean_of_both_faces_J_per_m2": 1.93, "first_layer_above_highest_ceramic_atom_angstrom": 1.78, "first_layer_to_nearest_ceramic_atom": {"Ru–Si": {"least_angstrom": 2.28, "mean_angstrom": 2.5, "film_atoms": 10, "film_atoms_near_the_least": 6, "near_means_within_angstrom": 0.35}, "Ru–Rh": {"least_angstrom": 2.65, "mean_angstrom": 2.91, "film_atoms": 10, "film_atoms_near_the_least": 7, "near_means_within_angstrom": 0.35}}, "in_the_top_angstrom_of_a_cell_of_the_bare_face": "2 Si and 1 Rh", "area_angstrom2": 61.7, "film_principal_strains": [0.0008, -0.0195], "angle_as_laid_between_film_shortest_in_plane_bond_and_face_shortest_repeat_degrees": 29.5, "k_mesh": [5, 2, 1], "crystals": ["RhSi is indexed in P213, with a = 4.672 Å, as DFT relaxed it. It started from the Materials Project's entry mp-1483, which PET-MAD relaxed first."], "structure_relaxed_by_PET_MAD": {"cell_angstrom": [[0.0, 4.672, 0.0], [-13.216, 0.0, 0.0], [0.0, 0.0, 28.374]], "elements": ["Si", "Si", "Si", "Si", "Rh", "Rh", "Rh", "Rh", "Rh", "Rh", "Si", "Si", "Rh", "Rh", "Si", "Si", "Si", "Si", "Si", "Si", "Rh", "Rh", "Rh", "Rh", "Rh", "Rh", "Si", "Si", "Rh", "Rh", "Si", "Si", "Si", "Si", "Si", "Si", "Rh", "Rh", "Rh", "Rh", "Rh", "Rh", "Si", "Si", "Rh", "Rh", "Si", "Si", "Ru", "Ru", "Ru", "Ru", "Ru", "Ru", "Ru", "Ru", "Ru", "Ru", "Ru", "Ru", "Ru", "Ru", "Ru", "Ru", "Ru", "Ru", "Ru", "Ru", "Ru", "Ru", "Ru", "Ru", "Ru", "Ru", "Ru", "Ru", "Ru", "Ru", "Ru", "Ru", "Ru", "Ru", "Ru", "Ru", "Ru", "Ru", "Ru", "Ru"], "positions_angstrom": [[-1.767, 3.009, 5.5], [-8.374, 3.009, 5.5], [-4.385, 3.988, 6.058], [-10.993, 3.988, 6.058], [-2.353, 0.662, 6.05], [-8.96, 0.662, 6.05], [-4.891, 1.703, 6.742], [-11.499, 1.703, 6.742], [-0.014, 3.955, 6.918], [-6.622, 3.955, 6.918], [-0.556, 1.567, 7.457], [-7.163, 1.567, 7.457], [-2.608, 3.029, 7.741], [-9.216, 3.029, 7.741], [-3.304, 0.719, 8.247], [-9.912, 0.719, 8.247], [-4.988, 3.056, 8.676], [-11.595, 3.056, 8.676], [-1.038, 3.922, 9.295], [-7.646, 3.922, 9.295], [-5.649, 0.64, 9.315], [-12.257, 0.64, 9.315], [-1.652, 1.622, 9.936], [-8.26, 1.622, 9.936], [-3.325, 3.94, 10.29], [-9.924, 3.96, 10.322], [-3.915, 1.569, 10.94], [-10.521, 1.584, 10.912], [-5.92, 2.98, 11.017], [-12.555, 2.993, 10.93], [-13.228, 0.72, 11.568], [-6.548, 0.692, 11.63], [-1.639, 3.036, 11.984], [-8.221, 3.095, 11.977], [-4.421, 3.85, 12.806], [-11.012, 3.959, 12.636], [-2.398, 0.641, 12.52], [-8.872, 0.744, 12.534], [-5.016, 1.588, 13.445], [-11.548, 1.665, 13.254], [-0.006, 4.03, 13.554], [-6.66, 3.944, 13.691], [-0.382, 1.562, 14.389], [-7.336, 1.51, 14.366], [-2.522, 2.93, 14.21], [-9.301, 3.15, 14.162], [-3.279, 0.617, 14.694], [-9.922, 0.822, 14.676], [-2.39, 4.293, 16.571], [-1.148, 6.695, 16.53], [-5.095, 4.355, 16.392], [-3.766, 6.757, 16.531], [-7.741, 4.33, 16.294], [-6.365, 6.759, 16.44], [-10.38, 4.241, 16.554], [-9.017, 6.7, 16.562], [-13.017, 4.328, 16.403], [-11.688, 6.664, 16.315], [-3.773, 5.143, 18.577], [-2.442, 7.466, 18.664], [-6.4, 5.145, 18.507], [-5.082, 7.511, 18.606], [-9.028, 5.104, 18.585], [-7.69, 7.49, 18.58], [-11.702, 5.141, 18.533], [-10.376, 7.428, 18.625], [-1.085, 5.132, 18.594], [-12.984, 7.473, 18.54], [-2.431, 4.347, 20.746], [-1.109, 6.684, 20.746], [-5.074, 4.347, 20.746], [-3.752, 6.684, 20.746], [-7.717, 4.347, 20.746], [-6.396, 6.684, 20.746], [-10.36, 4.347, 20.746], [-9.039, 6.684, 20.746], [-13.003, 4.347, 20.746], [-11.682, 6.684, 20.746], [-3.752, 5.126, 22.874], [-2.431, 7.462, 22.874], [-6.396, 5.126, 22.874], [-5.074, 7.462, 22.874], [-9.039, 5.126, 22.874], [-7.717, 7.462, 22.874], [-11.682, 5.126, 22.874], [-10.36, 7.462, 22.874], [-1.109, 5.126, 22.874], [-13.003, 7.462, 22.874]]}, "structure_relaxed_by_DFT": {"cell_angstrom": [[0.0, 4.672, 0.0], [-13.216, 0.0, 0.0], [0.0, 0.0, 28.374]], "elements": ["Si", "Si", "Si", "Si", "Rh", "Rh", "Rh", "Rh", "Rh", "Rh", "Si", "Si", "Rh", "Rh", "Si", "Si", "Si", "Si", "Si", "Si", "Rh", "Rh", "Rh", "Rh", "Rh", "Rh", "Si", "Si", "Rh", "Rh", "Si", "Si", "Si", "Si", "Si", "Si", "Rh", "Rh", "Rh", "Rh", "Rh", "Rh", "Si", "Si", "Rh", "Rh", "Si", "Si", "Ru", "Ru", "Ru", "Ru", "Ru", "Ru", "Ru", "Ru", "Ru", "Ru", "Ru", "Ru", "Ru", "Ru", "Ru", "Ru", "Ru", "Ru", "Ru", "Ru", "Ru", "Ru", "Ru", "Ru", "Ru", "Ru", "Ru", "Ru", "Ru", "Ru", "Ru", "Ru", "Ru", "Ru", "Ru", "Ru", "Ru", "Ru", "Ru", "Ru"], "positions_angstrom": [[-1.767, 3.009, 5.5], [-8.374, 3.009, 5.5], [-4.385, 3.988, 6.058], [-10.993, 3.988, 6.058], [-2.353, 0.662, 6.05], [-8.96, 0.662, 6.05], [-4.891, 1.703, 6.742], [-11.499, 1.703, 6.742], [-0.014, 3.955, 6.918], [-6.622, 3.955, 6.918], [-0.556, 1.567, 7.457], [-7.163, 1.567, 7.457], [-2.608, 3.029, 7.741], [-9.216, 3.029, 7.741], [-3.304, 0.719, 8.247], [-9.912, 0.719, 8.247], [-4.988, 3.056, 8.676], [-11.595, 3.056, 8.676], [-1.038, 3.922, 9.295], [-7.646, 3.922, 9.295], [-5.649, 0.64, 9.315], [-12.257, 0.64, 9.315], [-1.652, 1.622, 9.936], [-8.26, 1.622, 9.936], [-3.32, 3.934, 10.301], [-9.923, 3.956, 10.314], [-3.924, 1.562, 10.933], [-10.519, 1.587, 10.898], [-5.927, 2.99, 11.0], [-12.563, 2.997, 10.915], [-13.227, 0.709, 11.553], [-6.556, 0.693, 11.629], [-1.636, 3.043, 11.979], [-8.21, 3.092, 11.977], [-4.404, 3.85, 12.776], [-11.005, 3.956, 12.606], [-2.375, 0.652, 12.51], [-8.884, 0.732, 12.52], [-5.01, 1.596, 13.402], [-11.568, 1.666, 13.194], [0.014, 4.021, 13.524], [-6.65, 3.966, 13.683], [-0.385, 1.53, 14.368], [-7.343, 1.513, 14.359], [-2.502, 2.928, 14.196], [-9.296, 3.128, 14.139], [-3.285, 0.623, 14.66], [-9.982, 0.815, 14.634], [-2.407, 4.305, 16.546], [-1.145, 6.706, 16.501], [-5.114, 4.348, 16.372], [-3.772, 6.732, 16.499], [-7.734, 4.309, 16.299], [-6.362, 6.726, 16.423], [-10.367, 4.258, 16.519], [-9.026, 6.683, 16.522], [-13.016, 4.342, 16.392], [-11.699, 6.675, 16.301], [-3.776, 5.147, 18.554], [-2.443, 7.469, 18.624], [-6.401, 5.142, 18.506], [-5.082, 7.512, 18.573], [-9.036, 5.106, 18.567], [-7.705, 7.481, 18.539], [-11.697, 5.133, 18.526], [-10.37, 7.438, 18.593], [-1.092, 5.138, 18.561], [-12.984, 7.479, 18.522], [-2.431, 4.356, 20.679], [-1.11, 6.692, 20.679], [-5.074, 4.356, 20.679], [-3.753, 6.692, 20.679], [-7.718, 4.356, 20.679], [-6.396, 6.692, 20.679], [-10.361, 4.356, 20.679], [-9.039, 6.692, 20.679], [-13.004, 4.356, 20.679], [-11.682, 6.692, 20.679], [-3.753, 5.135, 22.806], [-2.431, 7.471, 22.806], [-6.396, 5.135, 22.806], [-5.074, 7.471, 22.806], [-9.039, 5.135, 22.806], [-7.718, 7.471, 22.806], [-11.682, 5.135, 22.806], [-10.361, 7.471, 22.806], [-1.11, 5.135, 22.806], [-13.004, 7.471, 22.806]]}, "notes_on_the_results": {"warnings": ["The ceramic itself would cleave for less than the work of adhesion, at 3.87 J/m².", "By PET-MAD's energies of known phases, these two would react, by 0.04 eV an atom. This is their contact before any new phase has grown."]}, "run_times": ["search of a film's placings with PET-MAD (88 atoms): 59 s on 16 vCPUs (AMD EPYC).", "r²SCAN+rVV10 relaxation of a slab, 5 runs (40 to 88 atoms): 36 to 231 s each on 16 vCPUs (AMD EPYC, Intel Xeon)."]}